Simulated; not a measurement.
{"formula": "Y5Rh2In4", "space_group": "Pbam", "property": "pair of antisites", "of": {"defect": "In and Rh on each other's sites", "charge": 0}, "method": {"name": "r²SCAN supercell, relaxed in a fixed cell", "program": "dft", "known_error": "It wasn't checked against measurement; in our tests larger cells changed it by up to 0.52 eV, and may change it by more where the two atoms aren't neighbours or leave their sites."}, "notes": ["Two nearby atoms of unlike elements, from among In, Rh and Y, were exchanged in a supercell of 88 atoms that repeats every 10.8 Å, and all atoms were relaxed in the fixed cell.", "An element's sites are numbered in the order in which the structure lists them."], "values": {"energy_to_exchange_two_nearby_atoms_eV": 1.52}, "structure": {"cell": {"a": 8.023, "b": 18.176, "c": 3.626}, "sites": [["Y", "2a", 0, 0, 0], ["Y", "4g", 0.1157, 0.4124, 0], ["Y", "4g", 0.245, 0.2211, 0], ["Rh", "4h", 0.0196, 0.3052, 0.5], ["In", "4h", 0.0713, 0.8494, 0.5], ["In", "4h", 0.2082, 0.5691, 0.5]], "relaxed_in": "r²SCAN", "starting_structure": "a calculated one from the Materials Cloud three-dimensional crystals database, as copied in the data set Massive Atomic Diversity"}, "ground_state": {"method": "r²SCAN", "program": "dft", "energy_above_hull_meV_per_atom": 0, "magnetic_order": "none"}, "notes_on_the_results": {"notes": ["The cheapest pair that stays exchanged is In2–Rh (2.93 Å), whose exchange takes 1.52 eV.", "The mean distance to the atoms that were nearest to each site goes from 3.17 to 3.06 Å with Rh on In2's site (4 Y and 2 In, which end at 2.93 to 3.28 Å) and from 2.89 to 3.02 Å with In on Rh's site (6 Y, 1 In and 1 Rh, which end at 2.87 to 3.09 Å).", "A learned potential (PET-OMat) gave DFT its first guesses, and found no other low minimum by pushing the atoms around this pair, leaving aside any in which it goes back. Also relaxed: In1–Rh (2.90 Å), 0.08 eV higher; In1–Y1 (3.33 Å), 0.34 eV higher; In1–Y2 (3.30 Å), 0.39 eV higher; In2–Y1 (3.22 Å), 0.66 eV higher; In1–Y3 (3.37 Å), 0.72 eV higher; In1–Y3 (3.30 Å), 0.74 eV higher; In2–Y2 (3.19 Å), 0.80 eV higher; In2–Y2 (3.46 Å), 0.87 eV higher; In2–Y3 (3.33 Å), 1.15 eV higher; Rh–Y2 (5.83 Å), 3.42 eV higher; Rh–Y2 (5.55 Å), 3.60 eV higher. Part of that comparison is only on the relaxation's coarser k-points. Rh–Y2 (2.77 Å), Rh–Y3 (2.89 Å), Rh–Y3 (2.98 Å) and Rh–Y2 (5.42 Å) don't count, since on relaxing one of the two atoms goes back to its own site. Further pairs were relaxed only with that potential, which puts Rh–Y1 (5.84 Å), Rh–Y1 (5.76 Å), Rh–Y3 (5.93 Å) and 3 more higher, though it can misrank them, but can't rule out Rh–Y1 (5.54 Å)."]}, "run_times": {"this_property": ["The learned potential PET-OMat, relaxations of a supercell with an antisite pair, 2 runs (88 atoms): 49 s (16 defect positions) and 98 s (7 defect positions) on 16 vCPUs (Intel Xeon).", "r²SCAN relaxation in a fixed cell, 18 runs (88 atoms, 8 k-points): from 73 s (4 steps) to 10 min (15 steps) on 16 vCPUs (Intel Xeon), summing to 64 min.", "r²SCAN single point, 36 runs: from 30 s (22 atoms, 288 k-points) to 11 min (88 atoms, 8 k-points, spin-polarised) on 16 vCPUs (Intel Xeon), summing to 3.6 h.", "r²SCAN single point (22 atoms, 32 k-points): 44 s on 4 vCPUs (Intel Xeon).", "Together these used 75 vCPU-hours.", "Its runs, timed or not, include those on the perfect crystal."]}}